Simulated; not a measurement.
{"formula": "Lu2Ni12P7", "space_group": "P-6", "property": "plasma frequency and Fermi velocity", "method": {"name": "r²SCAN", "program": "The DFT code and BoltzTraP2 26.3.1", "known_error": "In our tests on 28 metals, its plasma frequencies missed the measured ones by 13% in the median and were mostly too high, most of all in the magnets Fe and FeSn, at 1.7 and 2.6 times the measured."}, "notes": ["BoltzTraP2 interpolated the bands from 260 irreducible k-points. The sums over the Fermi surface are at 300 K, without spin–orbit coupling. The plasma frequency is Drude's, unscreened. All electrons are taken to have one mean free path λ, which isn't calculated. Correlations that make electrons heavier are left out."], "values": {"plasma_frequency_eV": 1.9, "rms_fermi_velocity_1e5_m_per_s": 1.87, "resistivity_times_mean_free_path_1e-16_ohm_m2": 28.7, "lowest_plasma_frequency_eV": 1.16, "highest_plasma_frequency_eV": 2.85, "resistivity_times_mean_free_path_along_best_axis_1e-16_ohm_m2": 13.9, "resistivity_times_mean_free_path_along_worst_axis_1e-16_ohm_m2": 60.8}, "structure": {"cell": {"a": 8.949, "c": 3.627}, "sites": [["Lu", "1a", 0, 0, 0], ["Lu", "1d", "1/3", "2/3", 0.5], ["Ni", "3j", 0.1008, 0.3954, 0], ["Ni", "3j", 0.3916, 0.2114, 0], ["Ni", "3k", 0.0489, 0.7657, 0.5], ["Ni", "3k", 0.5444, 0.1178, 0.5], ["P", "1e", "2/3", "1/3", 0], ["P", "3j", 0.0761, 0.6283, 0], ["P", "3k", 0.2597, 0.0394, 0.5]], "relaxed_in": "r²SCAN", "starting_structure": "a calculated one from the Materials Project"}, "ground_state": {"method": "r²SCAN", "program": "dft", "energy_above_hull_meV_per_atom": 0, "magnetic_order": "none"}, "notes_on_the_results": {"notes": ["The plasma frequency is 1.16 eV in the ab plane and 2.85 along c, with a root mean square of 1.90. On their own k-mesh, these sums have 0.47 states per eV and atom at the Fermi level.", "The resistivity times λ is 60.8 × 10⁻¹⁶ Ω m² in the ab plane and 13.9 along c, with a harmonic mean of 28.7."]}, "run_times": {"this_property": ["r²SCAN single point with band energies, 5 runs (21 atoms, 275 k-points): from 18 s (bands at 42 k-points) to 82 s (bands at 320 k-points) on 16 vCPUs (AMD EPYC), summing to 4.3 min.", "BoltzTraP2, band interpolation and Boltzmann transport, 3 runs (21 atoms, 8 bands): from 3 s (42 irreducible k-points) to 3 s (260 irreducible k-points) on 4 vCPUs (Intel Xeon), summing to 9 s.", "Together these used 69 vCPU-minutes."]}}